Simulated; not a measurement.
{"formula": "CaZnP14", "space_group": "Pnma", "property": "point defect", "of": {"defect": "P vacancy", "site": ["P", "8d", 0.1478, 0.5533, 0.1236]}, "method": {"name": "r²SCAN supercell at one k-point, searched from several starting structures in PBEsol, corrected for its size, and set against HSE06's band edges", "program": "VASP 6.6.1, with our DFT code for the band edges and the permittivity, and pydefect 0.10.1 for the correction"}, "notes": ["The remaining notes are on the crystal's structure and ground state.", "The gap in r²SCAN is typically 20 to 30% too narrow, by our tests."], "caution": "Some of these results are doubtful; see the notes after them.", "structure": {"cell": {"a": 12.753, "b": 9.818, "c": 10.457}, "sites": [["Ca", "4c", 0.1836, 0.25, 0.0527], ["Zn", "4c", 0.3204, 0.25, 0.4922], ["P", "4c", 0.0533, 0.25, 0.7227], ["P", "4c", 0.1813, 0.25, 0.3392], ["P", "4c", 0.4095, 0.25, 0.9003], ["P", "4c", 0.4726, 0.25, 0.3521], ["P", "8d", 0.0223, 0.0788, 0.8534], ["P", "8d", 0.062, 0.5847, 0.7161], ["P", "8d", 0.0835, 0.0825, 0.4135], ["P", "8d", 0.1478, 0.5533, 0.1236], ["P", "8d", 0.1833, 0.5786, 0.3276]], "relaxed_in": "r²SCAN", "starting_structure": "a guess, made by putting other elements into another crystal's structure, and relaxing or resizing it with learned potentials"}, "values": {"stable_charges": null, "transition_levels": null, "formation_energy_with_fermi_level_at_valence_band_top_eV": null, "formation_energy_with_fermi_level_in_mid_gap_eV": null}, "ground_state": {"method": "r²SCAN", "program": "our DFT code", "energy_above_hull_meV_per_atom": 0, "magnetic_order": "none"}, "notes_on_the_results": {"notes": ["Charges from +3 to −1 were calculated, in a supercell of 64 atoms whose images lie 9.8 Å apart. There, at one mean-value k-point, away from Γ, VASP relaxed 17 defect structures with PBEsol, and then, with r²SCAN, the best at each charge that the defect held. A relaxation stops, often at its first step in the second functional, once it is predicted to gain under 4 meV more in the first or 8 meV in the second, and that gain is counted. One that runs out of steps may have up to 50 meV left. The size correction (after Kumagai and Oba) uses a static permittivity of 10.9 to 12.3 by axis. Of three sites it is on the one that is lowest at a charge of +1, by 0.05 and 0.29 eV in PBEsol. Its other charges were started only there, and on another site its levels may differ. Of the nine sites that P has, only three were calculated.", "The band edges are HSE06's, by our DFT code, 1.9 eV apart. Aligned by the mean electrostatic potential, HSE06's valence-band top lies 0.30 eV below r²SCAN's, and its conduction-band bottom 0.14 eV above r²SCAN's, whose gap is 1.46 eV with the supercell's settings. Unless it is said below, a deep level stays put while those edges move, so its depth changes by that edge's shift.", "The defect's levels aren't settled, since at a charge of +3 the whole cell rearranged. Started from the same rearrangement, the perfect supercell gains nothing that matters in PBEsol, so the rearrangement is the defect's own, and reaches too far for this cell.", "The study goes on without counting those runs of the defect, so none of the numbers below is settled. That leaves no calculated state at a charge of +3, though one there may be stable. It may lie far lower, so any formation energy below may be far too high, and any charge beyond those that were calculated is a guess. As the Fermi level rises through the gap, the defect's charge goes from +1 to −1. (+1/−1) lies 1.02 eV above the valence-band top and 0.88 eV below the conduction-band bottom. It takes more than one electron at once, but there the charge 0 lies 0.02 eV higher, so near that a negative U isn't shown.", "At a charge of +1, its 2 nearest P (at first 2.20 Å away) move by 0.1 to 0.3 Å inwards, and its nearest Zn (at first 2.41 Å away) moves about 0.3 Å outwards, and two P have formed a bond of 2.26 Å. At a charge of −1, its 2 nearest P (at first 2.20 Å away) move by up to 0.2 Å outwards and 0.1 Å inwards, and its nearest Zn (at first 2.41 Å away) moves about 0.05 Å outwards.", "Formation energy, not settled: 1.94 eV with the Fermi level in mid-gap (0.99 eV at the valence-band top and 1.13 eV at the conduction-band bottom), under the conditions of growth that favour the defect most, with a chemical potential, counted from the element at 0 K, of −0.01 eV for P, in equilibrium with solid CaP₇ (structure by analogy) and solid ZnP₂ from the Materials Project. Under the conditions that favour it least, it costs 0.01 eV more.", "At a charge of −1 the defect can capture a hole from the valence-band top, which frees 1.00 eV. Its luminescence isn't settled, since its levels aren't, so these numbers are only for information. The atoms then move, by 3.3 amu^½ Å in mass-weighted distance, and give 0.22 eV to phonons, so the emission peaks at 0.78 eV. Of that relaxation, 0.03 eV is the correction for the cell's size, mostly for the ions' polarisation beyond it. The motion and its forces are only those within the cell. By the forces that set off that motion, the phonons' mean energy is 28 meV, and so the Huang–Rhys factor is 7.6. That makes the band 0.18 eV wide at half its height in the cold, and 0.26 eV at 300 K. The two states' parabolas cross 0.71 eV up, which is the classical barrier to capture without light. Any error in HSE06's gap passes into these energies. This capture is at the level (0/−1), 1.00 eV above the valence-band top and 0.90 eV below the conduction-band bottom. That isn't among the levels above, since the state at a charge of 0 misses being stable by 0.02 eV where it comes nearest. In that state, with one unpaired electron and 45% of the atoms' spin on two P, its 2 nearest P (at first 2.20 Å away) move by up to 0.4 Å outwards and 0.1 Å inwards, and its nearest Zn (at first 2.41 Å away) moves about 0.1 Å outwards.", "These further numbers aren't settled. A state at a charge of +3 isn't counted, since the whole cell rearranged. If it is counted, then by r²SCAN's own states, at +3, +2, +1, 0 and −1, (+3/+1) lies 0.19 eV above the valence-band top."], "on_the_method": {"known_error": "This sort of defect wasn't checked systematically, but donors' levels deeper than 0.1 eV were 0.4 eV from measured ones on average, and anion vacancies' 0.6 eV; formation energies were 0.5 eV off for Schottky and Frenkel pairs, nearly all in halides, and a like calculation of neutral oxygen vacancies was 0.8 eV off."}}, "run_times": {"this_property": ["Our DFT code, r²SCAN single point (64 atoms, 8 k-points): 12 s on 16 vCPUs (AMD EPYC).", "Our DFT code, HSE06 single point with band energies (64 atoms, 4 k-points, bands at 2 k-points): 5.6 min on 32 vCPUs (AMD EPYC).", "Our DFT code, r²SCAN single point with band energies (64 atoms, 3×3×3 k-mesh, bands at 4 k-points): 19 s on 16 vCPUs (AMD EPYC).", "Our DFT code, r²SCAN DFPT Γ-point phonons, permittivity and Born charges with their ground state (64 atoms, 3×3×3 k-mesh, further k-points of its own for the field's response): 12 min on 16 vCPUs (AMD EPYC).", "pydefect, finite-size charge corrections, 19 runs: 2 to 4 s each on 4 vCPUs, summing to 47 s.", "Its runs, timed or not, include those on the perfect crystal, and any on an element, but not those behind its hull of competing phases."]}}